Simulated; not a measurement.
{"formula": "Cs8Br3Cl4", "space_group": "C2/m", "property": "band gap", "method": {"name": "HSE06, without phonons or spin–orbit coupling", "program": "dft", "known_error": "We have no test on such magnets, and in our tests on 44 magnetic insulators of 3d metals HSE06 missed the measured gap by 0.7 eV on average."}, "notes": ["Whether the gap is direct is judged in the zone of the magnetic cell, which is twice as large as the crystal's primitive cell and folds its bands.", "The remaining notes are on the crystal's structure and ground state.", "r²SCAN+rVV10 can choose the wrong magnetic order, or give one to a crystal that really has none."], "values": {"band_gap_eV": 0.6, "gap_type": "indirect", "least_direct_gap_eV": 0.79}, "structure": {"cell": {"a": 14.167, "b": 14.17, "c": 10.024, "beta": 135}, "sites": [["Cs", "4g", 0, 0.2542, 0], ["Cs", "4h", 0, 0.2537, 0.5], ["Cs", "4i", 0.2574, 0, 0.5081], ["Cs", "4i", 0.2585, 0, 0.0082], ["Br", "2a", 0, 0, 0], ["Br", "4e", 0.25, 0.25, 0], ["Cl", "2b", 0, 0.5, 0], ["Cl", "2d", 0, 0.5, 0.5], ["Cl", "4f", 0.25, 0.25, 0.5]], "relaxed_in": "r²SCAN+rVV10", "starting_structure": "a calculated one from the Alexandria database"}, "ground_state": {"method": "r²SCAN+rVV10", "program": "dft", "energy_above_hull_meV_per_atom": 55, "band_gap_eV": 0.58, "magnetic_order": "antiferromagnetic"}, "notes_on_the_results": {"notes": ["The remaining notes are on the crystal's structure and ground state.", "Each spin is spread over several atoms or lies between them. The spin density's absolute value adds up to 0.96 μB per formula unit, and the moments within atomic spheres, without their signs, to 0.11. The state that counts as parallel spins has a net moment of 1.00 μB per formula unit."]}, "run_times": {"this_property": ["HSE06 single point with band energies (30 atoms, 4 k-points, bands at 4 k-points, spin-polarised): 88 s on 32 vCPUs (Intel Xeon)."]}}